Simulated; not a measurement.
{"formula": "Al3.467Sb0.533C3", "space_group": "R-3m", "property": "random alloy", "of": {"alloy": "(Al1-xSbx)4C3", "x": 0.133}, "method": {"name": "r²SCAN on a special quasirandom cell of 105 atoms, at 0 K and without the entropy of mixing; the gap is HSE06's without spin–orbit coupling, self-consistent on one k-point, plus what a dense mesh adds in the end members, and with degenerate band edges averaged", "program": "The DFT code, and icet 4.0 for the arrangement", "known_error": "In our tests on 150 semiconductors to which it gave 1 to 4 eV, HSE06 missed the measured gap by 0.3 eV on average, and was up to about 1 eV too narrow in ionic ones."}, "notes": ["The distances are means over each shared site's 3 or 4 nearest atoms in the structure that is given, and leave out any bond that the cell has formed since.", "Sb is spread evenly over 2 kinds of site, though real atoms may prefer one.", "Coordinates of k are in the reciprocal axes of the conventional cell."], "caution": "Some of these results are doubtful; see the notes after them.", "structure": {"cell": {"a": 3.396, "c": 26.668}, "sites": [[{"Al": 0.867, "Sb": 0.133}, "6c", 0, 0, 0.1263], [{"Al": 0.867, "Sb": 0.133}, "6c", 0, 0, 0.2944], ["C", "3a", 0, 0, 0], ["C", "6c", 0, 0, 0.2184]], "relaxed_in": "r²SCAN", "starting_structure": "one between the relaxed Al4C3 and C3Sb4, both begun in the structure of Al4C3, which is a measured one from the Crystallography Open Database"}, "values": {"band_gap_eV": 1.05, "band_gap_with_spin_orbit_eV": 1.05, "gap_type": null, "bowing_at_this_x_eV": null, "end_members_gaps_in_this_structure_eV": {"Al4C3": 2.15}, "mixing_energy_meV_per_atom": 92.8, "interaction_parameter_eV_per_shared_site": 1.405, "formation_energy_eV_per_atom": 0.09, "density_g_per_cm3": 3.65, "volume_Å3_per_atom": 12.66, "volume_above_vegards_law_percent": 1.8, "mean_lengths_of_the_given_structures_bonds_Å": {"Al–C": 2.09, "Sb–C": 2.43}}, "ground_state": {"method": "r²SCAN", "program": "dft", "energy_above_hull_meV_per_atom": 292}, "notes_on_the_results": {"notes": ["The cell didn't keep the structure that is given, since its atoms moved up to 1.2 Å from their sites, so its values are those of a distorted form.", "The valence top has only 9% of its weight at Γ and the conduction bottom has only 16% of its weight at zone-boundary point k = (0, 0.5, 1). So the gap is neither direct nor indirect, and may be that of an impurity level within Al4C3's gap.", "The bowing has no value, since the end members' structures differ too much.", "C3Sb4 keeps this space group, but differs much from Al4C3 in its atoms' places or its cell's shape, and the mixing energy and Vegard's law are taken from that form.", "By a learned potential, C3Sb4 would distort in this structure and gain 215 meV per atom. Its energy and volume leave that out, while the alloy's cell was free to distort, so the mixing energy may be too low, and the departure from Vegard's law may be the distortion's.", "Among measured and predicted phases the hull is of Al4C3 (R-3m), AlSb (F-43m) and C, and lies 199 meV per atom below those end members.", "The structure is the supercell's average, in Al4C3's symmetry, and the atoms lie up to 1.17 Å from its sites. A learned potential took the relaxation's first steps, and DFT finished it.", "The formation energy is relative to fcc Al, rhombohedral Sb and graphite."]}, "run_times": {"this_property": ["r²SCAN single point, 2 runs (7 atoms): 3 s (121 k-points, spin-polarised) and 3 s (578 k-points) on 4 vCPUs (AMD EPYC).", "r²SCAN relaxation (7 atoms, 121 k-points, 5 steps): 3 s on 4 vCPUs (AMD EPYC).", "r²SCAN single point with band energies, 2 runs (7 atoms, 121 k-points): 3 s (bands at 95 k-points) and 9 s (bands at 22 k-points) on 4 vCPUs.", "The learned potential PET-MAD, first guess at the structure, which DFT may not use (7 atoms): 14 s on 4 vCPUs (AMD EPYC).", "r²SCAN single point, 14 runs: from 5 s (7 atoms, 256 k-points, light settings) to 28 s (7 atoms, 256 k-points, spin-polarised, light settings) on 4 vCPUs, summing to 2.8 min.", "r²SCAN single point, 2 runs (14 atoms, spin-polarised, light settings): 12 s (200 k-points) and 15 s (196 k-points) on 16 vCPUs (Intel Xeon).", "r²SCAN relaxation, 5 runs (7 atoms): from 14 s (242 k-points, 10 steps) to 25 s (361 k-points, 8 steps) on 4 vCPUs, summing to 92 s.", "r²SCAN relaxation, 3 runs: from 5 s (7 atoms, 675 k-points, 7 steps) to 64 s (105 atoms, 2×2×2 k-mesh, 10 steps) on 16 vCPUs, summing to 79 s.", "r²SCAN single point with band energies, 2 runs (7 atoms): 5 s (15 k-points, bands at 9 k-points) and 16 s (432 k-points, bands at 165 k-points) on 4 vCPUs (Intel Xeon).", "r²SCAN single point with band energies (105 atoms, 1 k-point, bands at 8 k-points): 19 s on 16 vCPUs (Intel Xeon).", "The learned potential PET-MAD, relaxations of the shaken end members, with the choice of their supercell (105 atoms): 1.8 min on 4 vCPUs (Intel Xeon).", "HSE06 single point with band energies, 3 runs (7 atoms, bands at 9 k-points): from 8 s (121 k-points) to 26 s (128 k-points) on 16 vCPUs (Intel Xeon), summing to 46 s.", "icet and the learned potential PET-MAD, search for a special quasirandom structure, and its relaxation to start DFT from (105 atoms): 9.2 min on 4 vCPUs (AMD EPYC).", "r²SCAN+SOC single point with band energies (7 atoms, 15 k-points, bands at 9 k-points): 9 s on 4 vCPUs (Intel Xeon).", "r²SCAN+SOC single point with band energies (105 atoms, 1 k-point, bands at 2 k-points): 38 s on 16 vCPUs (Intel Xeon).", "HSE06 single point with unfolded bands (105 atoms, 1 k-point, bands at 4 k-points): 8.1 min on 16 vCPUs (Intel Xeon).", "Together these used 4.2 vCPU-hours.", "Its runs, timed or not, include those on its pure end members."]}}